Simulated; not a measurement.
{"formula": "La3Mg", "space_group": "Pm-3m", "property": "electric field gradients and quadrupole couplings", "method": {"name": "r²SCAN", "program": "dft", "known_error": "In our tests on 74 crystals, none a known magnet or with a U, 83 quadrupole couplings lay typically 10% from the measured ones, but small ones can be far off, and in four salts with nearly degenerate d orbitals Fe's Mössbauer splittings were mostly 1.6 to 3 times too large."}, "notes": ["The gradients are for atoms at rest. Vzz is the tensor's principal value of largest size. A coupling is the size of eQVzz/h, for the isotope's tabulated quadrupole moment Q (Stone, IAEA, INDC(NDS)-0833, 2021).", "The gradients are those of the magnetic state, whose order, uneven filling of the orbitals or slight distortion can give a site a gradient or an asymmetry that the structure's symmetry forbids. Where it makes a site's atoms differ, the largest is given. An NQR line leaves out the hyperfine field of that order, which would split it."], "caution": "Some of these results are doubtful; see the notes after them.", "values": {"sites": {"La": {"Vzz_1e21_V_per_m2": 10.3, "asymmetry": 0.0, "Vzz_axis": "along ⟨100⟩", "isotope": "139La", "quadrupole_coupling_size_MHz": 51.2, "highest_NQR_line_MHz": 11.0}, "Mg": {"Vzz_1e21_V_per_m2": 0.01}}}, "structure": {"cell": {"a": 5.131}, "sites": [["La", "3c", 0, 0.5, 0.5], ["Mg", "1a", 0, 0, 0]], "relaxed_in": "r²SCAN", "starting_structure": "a calculated one from the Materials Project"}, "ground_state": {"method": "r²SCAN", "program": "dft", "energy_above_hull_meV_per_atom": 38, "magnetic_order": "antiferromagnetic", "kind_of_order_is_decided_in_this_method": false}, "notes_on_the_results": {"notes": ["Among the atoms of La, Vzz lies along 3 different directions.", "At Mg, a coarser mesh of k-points may change the gradient by up to a quarter, or by 0.04 × 10²¹ V/m² where it is small.", "At Mg the asymmetry comes out as 0.00, and 25Mg's coupling and highest NQR line as 0.038 and 0.011 MHz. Only Vzz is given as a value, and it shows only that the gradient is near zero, since in a metal so small a one may be mostly the k-mesh's noise.", "The remaining notes are on the crystal's structure and ground state.", "Another structure of this formula, one built by analogy with a form of Tb₃Mg, in space group P4/mmm, lies 33 meV per atom below the crystal.", "The magnetic order is undecided, since the lowest states are too close to rank with confidence. DFT often gives a metal weak moments that the real one lacks, so this one's may not be real."]}, "run_times": {"this_property": ["r²SCAN single point with electric field gradients, 2 runs (8 atoms, spin-polarised): 32 s (810 k-points) and 49 s (1,440 k-points) on 16 vCPUs (AMD EPYC)."]}}